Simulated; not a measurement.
{"formula": "TlBiSnCl6", "space_group": "P4_2nm", "property": "relaxed structure and formation energy", "method": {"name": "r²SCAN+rVV10", "program": "dft"}, "notes": ["A learned potential took the relaxation's first steps, and DFT finished it. No distortion of lower symmetry was looked for, except any that an order of spins or orbitals brings, so the crystal may be unstable against one.", "The values with spin–orbit coupling rest on a further run, with no atom moved. All the others leave it out. In our tests on four compounds of Pb, formation energies lay 0.12 eV per atom below measured enthalpies on average without the coupling, and 0.03 below with it.", "The hull is built from a list of measured and predicted phases of these elements, in the same method. Most of those were relaxed by a learned potential and then loosely by DFT, which in a few left the potential's cell as it was.", "Without spin–orbit coupling, which lowers free atoms of Tl, Pb, Bi and Po, the cohesive energy is too high.", "A label such as Cl1 counts that element's sites, in the structure's order.", "Our list of phases has no other structure of this formula, so none was compared.", "Without spin–orbit coupling, the gap in r²SCAN+rVV10 of a compound of Pb, Bi or Po can be far wider than the real one, as it is in PbTe and Bi₂Te₃.", "With spin–orbit coupling a gap in r²SCAN+rVV10 is usually too narrow, so it needn't be nearer the real one than the gap without."], "structure": {"cell": {"a": 6.853, "c": 12.695}, "sites": [["Tl", "2a", 0, 0, 0], ["Bi", "2a", 0, 0, 0.3338], ["Sn", "2a", 0, 0, 0.6713], ["Cl", "4c", 0.1801, 0.1801, 0.501], ["Cl", "4c", 0.2089, 0.2089, 0.1903], ["Cl", "4c", 0.2222, 0.2222, 0.8216]], "relaxed_in": "r²SCAN+rVV10", "before_relaxation": {"source": "a calculated one from the Alexandria database", "space_group": "P4_2nm", "cell": {"a": 6.939, "c": 13.008}, "sites": [["Tl", "2a", 0, 0, 0], ["Bi", "2a", 0, 0, 0.3332], ["Sn", "2a", 0, 0, 0.67], ["Cl", "4c", 0.1767, 0.1767, 0.4996], ["Cl", "4c", 0.2074, 0.2074, 0.1918], ["Cl", "4c", 0.2222, 0.2222, 0.8198]]}}, "values": {"formation_energy_eV_per_atom": -1.169, "energy_above_hull_meV_per_atom": 78, "cohesive_energy_eV_per_atom": 2.97, "band_gap_eV": 2.51, "gap_is_direct": false, "least_direct_gap_eV": 2.63, "density_g_per_cm3": 4.15, "volume_Å3_per_atom": 33.12, "magnetic_order": "none", "formation_energy_with_spin_orbit_eV_per_atom": -1.097, "band_gap_with_spin_orbit_eV": 1.73, "least_direct_gap_with_spin_orbit_eV": 1.81, "dimensions_of_bonding": 3, "is_polar": true, "nearest_neighbours_Å": {"Bi–Cl": 2.7, "Sn–Cl": 2.78, "Tl–Cl": 3.1}, "neighbours": {"Tl": "6 Cl (2 at 3.10, 2 at 3.13 and 2 at 3.15 Å) [TlCl₆ octahedron, angles 80 to 96°]", "Bi": "6 Cl (2 at 2.70, 2 at 2.72 and 2 at 2.75 Å) [BiCl₆ octahedron, angles 79 to 96°]", "Sn": "6 Cl (2 at 2.78, 2 at 2.83 and 2 at 2.88 Å) [SnCl₆ octahedron, angles 78 to 97°]", "Cl1": "1 Bi at 2.75 Å, 1 Sn at 2.78 Å and 1 Tl at 3.10 Å", "Cl2": "1 Bi at 2.72 Å, 1 Sn at 2.83 Å and 1 Tl at 3.15 Å", "Cl3": "1 Bi at 2.70 Å, 1 Sn at 2.88 Å and 1 Tl at 3.13 Å"}, "lowest_mixture_of_other_formulas": [{"formula": "Tl2BiCl5", "space_group": "Pnma", "share_of_atoms": 0.444, "formation_energy_eV_per_atom": -1.276, "structure_is_from": "Alexandria"}, {"formula": "SnCl2", "space_group": "Pnma", "share_of_atoms": 0.333, "formation_energy_eV_per_atom": -1.218, "structure_is_from": "the Materials Project"}, {"formula": "BiCl3", "space_group": "Cmc2_1", "share_of_atoms": 0.222, "formation_energy_eV_per_atom": -1.23, "structure_is_from": "our own calculations"}], "energy_above_that_mixture_meV_per_atom": 78}, "notes_on_the_results": {"notes": ["Through its 6 Cl, Tl shares edges with 1 Bi and 1 Sn, and corners with 4 Bi and 4 Sn. Through its 6 Cl, Bi shares edges with 1 Tl and 1 Sn, and corners with 4 Tl and 4 Sn. Through its 6 Cl, Sn shares edges with 1 Tl and 1 Bi, and corners with 4 Tl and 4 Bi.", "The formation energy is relative to hcp Tl, rhombohedral Bi, grey Sn and Cl₂ molecules.", "No moments survive from a start with parallel spins.", "The band gap is indirect, from a point near k = (0, 0, 0.33) to a point near k = (0.4, 0, 0). The least direct gap lies at Γ. Here k is in the reciprocal axes of the conventional cell."], "on_the_method": {"known_error": "On compounds with a large volume per atom in our tests, it missed measured formation enthalpies by 0.06 eV per atom and volumes by 1.7% on average. Its competing phases and elements may have used any of our builds. Put on one zero, their energies agreed within 0.13 meV per atom in nine of ten, but about one magnetic run in fifty ended in another state."}}, "run_times": {"relaxation_and_ground_state": ["The learned potential PET-MAD, first guess at the structure, which DFT may not use (18 atoms): 23 s on 4 vCPUs (AMD EPYC).", "r²SCAN+rVV10 single point, 2 runs (18 atoms): 23 s (18 k-points) and 44 s (16 k-points, spin-polarised) on 4 vCPUs (Intel Xeon).", "r²SCAN+rVV10 relaxation, 2 runs (18 atoms): 16 s (64 k-points, 2 steps) and 25 s (16 k-points, 9 steps) on 16 vCPUs (Intel Xeon).", "r²SCAN+rVV10 single point with band energies, 2 runs (18 atoms, 16 k-points): 13 s (bands at 17 k-points) and 19 s (bands at 30 k-points) on 16 vCPUs (Intel Xeon).", "r²SCAN+rVV10 single point with band energies (18 atoms, 16 k-points, bands at 6 k-points): 24 s on 4 vCPUs (Intel Xeon).", "r²SCAN+rVV10+SOC single point with band energies, 2 runs (18 atoms, 18 k-points): 26 s (with a search for the band edges over many further k-points) and 38 s (bands at 12 k-points) on 16 vCPUs (Intel Xeon).", "Together these used 44 vCPU-minutes."]}}